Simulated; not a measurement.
{"series": "A film of polar (Pca2₁) Hf₀.₅Zr₀.₅O₂ (001), 8 cation planes thick, at the polar bulk's lattice, between two like electrodes, with Mo in place of all the outermost cations and 1 O added for each outermost cation at the top face", "what_changes": "both electrodes", "about": "These values are gathered from the members' own records, and the series may have further members that aren't given here. A pair of members is compared in the methods that have both. The methods disagree on it if two put it in opposite orders, each by more than any stated margin, and it's otherwise too close to tell if one is within that margin. Signs are counted likewise. A percentage is null where the mean size is within the margin. Agreement between methods doesn't show that they're right.", "quantities": [{"quantity": "the electron barrier at the top electrode, with the polarisation pointing towards it, with HSE06's band edges, in eV", "methods_and_checks": ["Each is a shorted, periodic stack at 0 K, relaxed in r²SCAN+rVV10 in VASP from one domain, with interfaces that the learned potential PET-MAD proposed. The other methods are single points on that structure. The electrodes are strained onto the film, by amounts and in cells that can differ between members. An alloy is one ordered arrangement. A stack with an electrode of pure Fe, Co or Ni has collinear spin, and any other has no spin, even if it's magnetic. A barrier is the distance from the Fermi level to the film's band edge, extrapolated to its outermost cations along the straight line of the electrostatic potential at its middle's atoms, whose slope is the field. In a polar (001) fluorite that line is fitted with a tail from each face, which falls to 31% a plane, so its field is the one that the middle would have without the faces' distortions. The values with HSE06's edges are r²SCAN+rVV10's, moved by HSE06's shift of the edge in the film's bulk, so for one bulk their changes are r²SCAN+rVV10's own. These ideal interfaces miss our marks against measured ones, which are rough, oxidised and full of defects. Our 52 barriers with HSE06's edges are a mean of 0.6 eV (28%) off, counting three that we couldn't calculate as wholly wrong, and their changes between electrodes 0.47 eV (94%), with 71% of signs right. In GaN the Fermi level always came out too near the valence band, by up to 1.2 eV. In our own tests, HSE06 in the whole stack differed from its edges alone by a mean of 0.15 eV, and by up to 0.7 (25%). An electrode twice as thick moved two stacks' barriers by up to 0.07 eV (3%), and Quantum ESPRESSO matched VASP's PBEsol barriers to a mean of 0.01 eV (under 1%). Faces of nearly the same energy can have very different barriers, and the search can miss a lower one. Between HfO₂, Hf₀.₅Zr₀.₅O₂ and ZrO₂ on one electrode, beyond the usual shift between those films, 30% of the barriers differed by over 0.25 eV (14% of their mean), and the worst by 2.5 eV, which can reverse the change on switching. So such a difference may come from the face that was found, and not from the film or electrode."], "members": [{"member": "Mo(110)", "note": "Its cell has 79 Å², with an electrode strained by up to 3%. The film is reconstructed at both faces, which can move a barrier by several tenths of an eV. It has doubts on spin.", "HSE06's edges on r²SCAN+rVV10's line-up": 2.78}, {"member": "Ti-ended TiN(111)", "note": "Its cell has 79 Å², with an electrode strained by up to 1%. Polarised downwards: Its polarisation reversed. The film is reconstructed at both faces, which can move a barrier by several tenths of an eV. It has doubts on spin. ", "HSE06's edges on r²SCAN+rVV10's line-up": 2.1}, {"member": "W(110)", "note": "Its cell has 79 Å², with an electrode strained by up to 2%. The film is reconstructed at both faces, which can move a barrier by several tenths of an eV. It has doubts on spin.", "HSE06's edges on r²SCAN+rVV10's line-up": 2.65}]}, {"quantity": "the electron barrier at the top electrode, with the polarisation pointing towards it, in eV", "methods_and_checks": ["Each is a shorted, periodic stack at 0 K, relaxed in r²SCAN+rVV10 in VASP from one domain, with interfaces that the learned potential PET-MAD proposed. The other methods are single points on that structure. The electrodes are strained onto the film, by amounts and in cells that can differ between members. An alloy is one ordered arrangement. A stack with an electrode of pure Fe, Co or Ni has collinear spin, and any other has no spin, even if it's magnetic. A barrier is the distance from the Fermi level to the film's band edge, extrapolated to its outermost cations along the straight line of the electrostatic potential at its middle's atoms, whose slope is the field. In a polar (001) fluorite that line is fitted with a tail from each face, which falls to 31% a plane, so its field is the one that the middle would have without the faces' distortions. These ideal interfaces miss our marks against measured ones, which are rough, oxidised and full of defects. Our 52 barriers with HSE06's edges are a mean of 0.6 eV (28%) off, counting three that we couldn't calculate as wholly wrong, and their changes between electrodes 0.47 eV (94%), with 71% of signs right. In GaN the Fermi level always came out too near the valence band, by up to 1.2 eV. In our own tests, HSE06 in the whole stack differed from its edges alone by a mean of 0.15 eV, and by up to 0.7 (25%). An electrode twice as thick moved two stacks' barriers by up to 0.07 eV (3%), and Quantum ESPRESSO matched VASP's PBEsol barriers to a mean of 0.01 eV (under 1%). Faces of nearly the same energy can have very different barriers, and the search can miss a lower one. Between HfO₂, Hf₀.₅Zr₀.₅O₂ and ZrO₂ on one electrode, beyond the usual shift between those films, 30% of the barriers differed by over 0.25 eV (14% of their mean), and the worst by 2.5 eV, which can reverse the change on switching. So such a difference may come from the face that was found, and not from the film or electrode."], "members": [{"member": "Mo(110)", "note": "Its cell has 79 Å², with an electrode strained by up to 3%. The film is reconstructed at both faces, which can move a barrier by several tenths of an eV. It has doubts on spin.", "r²SCAN+rVV10": 2.35, "PBEsol": 2.0, "LDA": 1.94, "RPBE": 2.11, "TASK": 2.82}, {"member": "Ti-ended TiN(111)", "note": "Its cell has 79 Å², with an electrode strained by up to 1%. Polarised downwards: Its polarisation reversed. The film is reconstructed at both faces, which can move a barrier by several tenths of an eV. It has doubts on spin. ", "r²SCAN+rVV10": 1.68, "PBEsol": 1.41, "LDA": 1.36, "RPBE": 1.49, "TASK": 2.05}, {"member": "W(110)", "note": "Its cell has 79 Å², with an electrode strained by up to 2%. The film is reconstructed at both faces, which can move a barrier by several tenths of an eV. It has doubts on spin.", "r²SCAN+rVV10": 2.22, "PBEsol": 1.88, "LDA": 1.84, "RPBE": 1.99, "TASK": 2.66}], "agreement": {"margin": 0.05, "all methods": {"on_each_member's_sign": {"agree": 3, "disagree": 0}, "on_each_pair's_order": {"agree": 3, "disagree": 0}}, "PBEsol against r²SCAN+rVV10": {"on_each_member's_sign": {"agree": 3, "disagree": 0}, "on_each_pair's_order": {"agree": 3, "disagree": 0}, "mean_difference": -0.32, "mean_absolute_difference_as_percent_of_the_mean_size": 15.4, "mean_absolute_difference_in_changes_between_members_as_percent_of_their_mean_size": 11.9}, "LDA against r²SCAN+rVV10": {"on_each_member's_sign": {"agree": 3, "disagree": 0}, "on_each_pair's_order": {"agree": 3, "disagree": 0}, "mean_difference": -0.37, "mean_absolute_difference_as_percent_of_the_mean_size": 17.8, "mean_absolute_difference_in_changes_between_members_as_percent_of_their_mean_size": 13.4}, "RPBE against r²SCAN+rVV10": {"on_each_member's_sign": {"agree": 3, "disagree": 0}, "on_each_pair's_order": {"agree": 3, "disagree": 0}, "mean_difference": -0.22, "mean_absolute_difference_as_percent_of_the_mean_size": 10.6, "mean_absolute_difference_in_changes_between_members_as_percent_of_their_mean_size": 7.5}, "TASK against r²SCAN+rVV10": {"on_each_member's_sign": {"agree": 3, "disagree": 0}, "on_each_pair's_order": {"agree": 3, "disagree": 0}, "mean_difference": 0.427, "mean_absolute_difference_as_percent_of_the_mean_size": 20.5, "mean_absolute_difference_in_changes_between_members_as_percent_of_their_mean_size": 14.9}}}, {"quantity": "the electron barrier at the top electrode, with the polarisation pointing away from it, with HSE06's band edges, in eV", "methods_and_checks": ["Each is a shorted, periodic stack at 0 K, relaxed in r²SCAN+rVV10 in VASP from one domain, with interfaces that the learned potential PET-MAD proposed. The other methods are single points on that structure. The electrodes are strained onto the film, by amounts and in cells that can differ between members. An alloy is one ordered arrangement. A stack with an electrode of pure Fe, Co or Ni has collinear spin, and any other has no spin, even if it's magnetic. A barrier is the distance from the Fermi level to the film's band edge, extrapolated to its outermost cations along the straight line of the electrostatic potential at its middle's atoms, whose slope is the field. In a polar (001) fluorite that line is fitted with a tail from each face, which falls to 31% a plane, so its field is the one that the middle would have without the faces' distortions. The values with HSE06's edges are r²SCAN+rVV10's, moved by HSE06's shift of the edge in the film's bulk, so for one bulk their changes are r²SCAN+rVV10's own. These ideal interfaces miss our marks against measured ones, which are rough, oxidised and full of defects. Our 52 barriers with HSE06's edges are a mean of 0.6 eV (28%) off, counting three that we couldn't calculate as wholly wrong, and their changes between electrodes 0.47 eV (94%), with 71% of signs right. In GaN the Fermi level always came out too near the valence band, by up to 1.2 eV. In our own tests, HSE06 in the whole stack differed from its edges alone by a mean of 0.15 eV, and by up to 0.7 (25%). An electrode twice as thick moved two stacks' barriers by up to 0.07 eV (3%), and Quantum ESPRESSO matched VASP's PBEsol barriers to a mean of 0.01 eV (under 1%). Faces of nearly the same energy can have very different barriers, and the search can miss a lower one. Between HfO₂, Hf₀.₅Zr₀.₅O₂ and ZrO₂ on one electrode, beyond the usual shift between those films, 30% of the barriers differed by over 0.25 eV (14% of their mean), and the worst by 2.5 eV, which can reverse the change on switching. So such a difference may come from the face that was found, and not from the film or electrode."], "members": [{"member": "Mo(110)", "note": "Its cell has 79 Å², with an electrode strained by up to 3%. The film is reconstructed at both faces, which can move a barrier by several tenths of an eV. It has doubts on spin.", "HSE06's edges on r²SCAN+rVV10's line-up": 3.15}, {"member": "W(110)", "note": "Its cell has 79 Å², with an electrode strained by up to 2%. The film is reconstructed at both faces, which can move a barrier by several tenths of an eV. It has doubts on spin.", "HSE06's edges on r²SCAN+rVV10's line-up": 2.63}]}, {"quantity": "the electron barrier at the top electrode, with the polarisation pointing away from it, in eV", "methods_and_checks": ["Each is a shorted, periodic stack at 0 K, relaxed in r²SCAN+rVV10 in VASP from one domain, with interfaces that the learned potential PET-MAD proposed. The other methods are single points on that structure. The electrodes are strained onto the film, by amounts and in cells that can differ between members. An alloy is one ordered arrangement. A stack with an electrode of pure Fe, Co or Ni has collinear spin, and any other has no spin, even if it's magnetic. A barrier is the distance from the Fermi level to the film's band edge, extrapolated to its outermost cations along the straight line of the electrostatic potential at its middle's atoms, whose slope is the field. In a polar (001) fluorite that line is fitted with a tail from each face, which falls to 31% a plane, so its field is the one that the middle would have without the faces' distortions. These ideal interfaces miss our marks against measured ones, which are rough, oxidised and full of defects. Our 52 barriers with HSE06's edges are a mean of 0.6 eV (28%) off, counting three that we couldn't calculate as wholly wrong, and their changes between electrodes 0.47 eV (94%), with 71% of signs right. In GaN the Fermi level always came out too near the valence band, by up to 1.2 eV. In our own tests, HSE06 in the whole stack differed from its edges alone by a mean of 0.15 eV, and by up to 0.7 (25%). An electrode twice as thick moved two stacks' barriers by up to 0.07 eV (3%), and Quantum ESPRESSO matched VASP's PBEsol barriers to a mean of 0.01 eV (under 1%). Faces of nearly the same energy can have very different barriers, and the search can miss a lower one. Between HfO₂, Hf₀.₅Zr₀.₅O₂ and ZrO₂ on one electrode, beyond the usual shift between those films, 30% of the barriers differed by over 0.25 eV (14% of their mean), and the worst by 2.5 eV, which can reverse the change on switching. So such a difference may come from the face that was found, and not from the film or electrode."], "members": [{"member": "Mo(110)", "note": "Its cell has 79 Å², with an electrode strained by up to 3%. The film is reconstructed at both faces, which can move a barrier by several tenths of an eV. It has doubts on spin.", "r²SCAN+rVV10": 2.73, "PBEsol": 2.34, "LDA": 2.31, "RPBE": 2.44, "TASK": 3.2}, {"member": "W(110)", "note": "Its cell has 79 Å², with an electrode strained by up to 2%. The film is reconstructed at both faces, which can move a barrier by several tenths of an eV. It has doubts on spin.", "r²SCAN+rVV10": 2.21, "PBEsol": 1.91, "LDA": 1.86, "RPBE": 1.99, "TASK": 2.64}], "agreement": {"margin": 0.05, "all methods": {"on_each_member's_sign": {"agree": 2, "disagree": 0}, "on_each_pair's_order": {"agree": 1, "disagree": 0}}, "PBEsol against r²SCAN+rVV10": {"on_each_member's_sign": {"agree": 2, "disagree": 0}, "on_each_pair's_order": {"agree": 1, "disagree": 0}, "mean_difference": -0.345, "mean_absolute_difference_as_percent_of_the_mean_size": 14.0, "mean_absolute_difference_in_changes_between_members_as_percent_of_their_mean_size": 17.3}, "LDA against r²SCAN+rVV10": {"on_each_member's_sign": {"agree": 2, "disagree": 0}, "on_each_pair's_order": {"agree": 1, "disagree": 0}, "mean_difference": -0.385, "mean_absolute_difference_as_percent_of_the_mean_size": 15.6, "mean_absolute_difference_in_changes_between_members_as_percent_of_their_mean_size": 13.5}, "RPBE against r²SCAN+rVV10": {"on_each_member's_sign": {"agree": 2, "disagree": 0}, "on_each_pair's_order": {"agree": 1, "disagree": 0}, "mean_difference": -0.255, "mean_absolute_difference_as_percent_of_the_mean_size": 10.3, "mean_absolute_difference_in_changes_between_members_as_percent_of_their_mean_size": 13.5}, "TASK against r²SCAN+rVV10": {"on_each_member's_sign": {"agree": 2, "disagree": 0}, "on_each_pair's_order": {"agree": 1, "disagree": 0}, "mean_difference": 0.45, "mean_absolute_difference_as_percent_of_the_mean_size": 18.2, "mean_absolute_difference_in_changes_between_members_as_percent_of_their_mean_size": 7.7}}}, {"quantity": "the upward polarisation in the film's middle, as a share of the bulk's at the same strain, after relaxing from the upward state", "methods_and_checks": ["Each is a shorted, periodic stack at 0 K, relaxed in r²SCAN+rVV10 in VASP from one domain, with interfaces that the learned potential PET-MAD proposed. The other methods are single points on that structure. The electrodes are strained onto the film, by amounts and in cells that can differ between members. An alloy is one ordered arrangement. A stack with an electrode of pure Fe, Co or Ni has collinear spin, and any other has no spin, even if it's magnetic. The barriers' changes on switching also miss our mark. Eight are a mean of 0.7 eV (130%) from measured ones, which is worse than guessing no change. SrRuO₃'s screening length on BaTiO₃ is 2.1 and 3.4 times two measured ones. An electrode twice as thick moved two stacks' changes by 0.05 eV (14 and 10%). Faces of nearly the same energy can have very different barriers, and the search can miss a lower one. Between HfO₂, Hf₀.₅Zr₀.₅O₂ and ZrO₂ on one electrode, beyond the usual shift between those films, 30% of the barriers differed by over 0.25 eV (14% of their mean), and the worst by 2.5 eV, which can reverse the change on switching. So such a difference may come from the face that was found, and not from the film or electrode."], "members": [{"member": "Mo(110)", "note": "Its cell has 79 Å², with an electrode strained by up to 3%. The film is reconstructed at both faces, which can move a barrier by several tenths of an eV. It has doubts on spin.", "r²SCAN+rVV10": 1.1}, {"member": "Ti-ended TiN(111)", "note": "Its cell has 79 Å², with an electrode strained by up to 1%. Polarised downwards: Its polarisation reversed. The film is reconstructed at both faces, which can move a barrier by several tenths of an eV. It has doubts on spin. ", "r²SCAN+rVV10": 1.1}, {"member": "W(110)", "note": "Its cell has 79 Å², with an electrode strained by up to 2%. The film is reconstructed at both faces, which can move a barrier by several tenths of an eV. It has doubts on spin.", "r²SCAN+rVV10": 1.1}]}, {"quantity": "the downward polarisation in the film's middle, as a share of the bulk's at the same strain, after relaxing from the downward state", "methods_and_checks": ["Each is a shorted, periodic stack at 0 K, relaxed in r²SCAN+rVV10 in VASP from one domain, with interfaces that the learned potential PET-MAD proposed. The other methods are single points on that structure. The electrodes are strained onto the film, by amounts and in cells that can differ between members. An alloy is one ordered arrangement. A stack with an electrode of pure Fe, Co or Ni has collinear spin, and any other has no spin, even if it's magnetic. The barriers' changes on switching also miss our mark. Eight are a mean of 0.7 eV (130%) from measured ones, which is worse than guessing no change. SrRuO₃'s screening length on BaTiO₃ is 2.1 and 3.4 times two measured ones. An electrode twice as thick moved two stacks' changes by 0.05 eV (14 and 10%). Faces of nearly the same energy can have very different barriers, and the search can miss a lower one. Between HfO₂, Hf₀.₅Zr₀.₅O₂ and ZrO₂ on one electrode, beyond the usual shift between those films, 30% of the barriers differed by over 0.25 eV (14% of their mean), and the worst by 2.5 eV, which can reverse the change on switching. So such a difference may come from the face that was found, and not from the film or electrode."], "members": [{"member": "Mo(110)", "note": "Its cell has 79 Å², with an electrode strained by up to 3%. The film is reconstructed at both faces, which can move a barrier by several tenths of an eV. It has doubts on spin.", "r²SCAN+rVV10": 0.76}, {"member": "Ti-ended TiN(111)", "note": "Its cell has 79 Å², with an electrode strained by up to 1%. Polarised downwards: Its polarisation reversed. The film is reconstructed at both faces, which can move a barrier by several tenths of an eV. It has doubts on spin. ", "r²SCAN+rVV10": -1.03}, {"member": "W(110)", "note": "Its cell has 79 Å², with an electrode strained by up to 2%. The film is reconstructed at both faces, which can move a barrier by several tenths of an eV. It has doubts on spin.", "r²SCAN+rVV10": 0.97}]}, {"quantity": "the top electrode's electron barrier with the polarisation pointing away from it, less that with it pointing towards it, in eV", "methods_and_checks": ["Each is a shorted, periodic stack at 0 K, relaxed in r²SCAN+rVV10 in VASP from one domain, with interfaces that the learned potential PET-MAD proposed. The other methods are single points on that structure. The electrodes are strained onto the film, by amounts and in cells that can differ between members. An alloy is one ordered arrangement. A stack with an electrode of pure Fe, Co or Ni has collinear spin, and any other has no spin, even if it's magnetic. A barrier is the distance from the Fermi level to the film's band edge, extrapolated to its outermost cations along the straight line of the electrostatic potential at its middle's atoms, whose slope is the field. In a polar (001) fluorite that line is fitted with a tail from each face, which falls to 31% a plane, so its field is the one that the middle would have without the faces' distortions. A cubic electrode on a perovskite starts from one registry in both polarities, and otherwise each polarity has its own lowest interfaces. A change in their bonding can outweigh the imperfect screening, and reverse the sign. The barriers' changes on switching also miss our mark. Eight are a mean of 0.7 eV (130%) from measured ones, which is worse than guessing no change. SrRuO₃'s screening length on BaTiO₃ is 2.1 and 3.4 times two measured ones. An electrode twice as thick moved two stacks' changes by 0.05 eV (14 and 10%). Faces of nearly the same energy can have very different barriers, and the search can miss a lower one. Between HfO₂, Hf₀.₅Zr₀.₅O₂ and ZrO₂ on one electrode, beyond the usual shift between those films, 30% of the barriers differed by over 0.25 eV (14% of their mean), and the worst by 2.5 eV, which can reverse the change on switching. So such a difference may come from the face that was found, and not from the film or electrode."], "members": [{"member": "Mo(110)", "note": "Its cell has 79 Å², with an electrode strained by up to 3%. The film is reconstructed at both faces, which can move a barrier by several tenths of an eV. It has doubts on spin.", "r²SCAN+rVV10": 0.38, "PBEsol": 0.34, "LDA": 0.36, "RPBE": 0.33, "TASK": 0.38}, {"member": "W(110)", "note": "Its cell has 79 Å², with an electrode strained by up to 2%. The film is reconstructed at both faces, which can move a barrier by several tenths of an eV. It has doubts on spin.", "r²SCAN+rVV10": -0.01, "PBEsol": 0.03, "LDA": 0.02, "RPBE": 0.0, "TASK": -0.02}], "agreement": {"margin": 0.05, "all methods": {"on_each_member's_sign": {"agree": 1, "disagree": 0, "too_close_to_tell": 1}, "on_each_pair's_order": {"agree": 1, "disagree": 0}}, "PBEsol against r²SCAN+rVV10": {"on_each_member's_sign": {"agree": 1, "disagree": 0, "too_close_to_tell": 1}, "on_each_pair's_order": {"agree": 1, "disagree": 0}, "mean_difference": 0.0, "mean_absolute_difference_as_percent_of_the_mean_size": 20.5, "mean_absolute_difference_in_changes_between_members_as_percent_of_their_mean_size": 20.5}, "LDA against r²SCAN+rVV10": {"on_each_member's_sign": {"agree": 1, "disagree": 0, "too_close_to_tell": 1}, "on_each_pair's_order": {"agree": 1, "disagree": 0}, "mean_difference": 0.005, "mean_absolute_difference_as_percent_of_the_mean_size": 12.8, "mean_absolute_difference_in_changes_between_members_as_percent_of_their_mean_size": 12.8}, "RPBE against r²SCAN+rVV10": {"on_each_member's_sign": {"agree": 1, "disagree": 0, "too_close_to_tell": 1}, "on_each_pair's_order": {"agree": 1, "disagree": 0}, "mean_difference": -0.02, "mean_absolute_difference_as_percent_of_the_mean_size": 15.4, "mean_absolute_difference_in_changes_between_members_as_percent_of_their_mean_size": 15.4}, "TASK against r²SCAN+rVV10": {"on_each_member's_sign": {"agree": 1, "disagree": 0, "too_close_to_tell": 1}, "on_each_pair's_order": {"agree": 1, "disagree": 0}, "mean_difference": -0.005, "mean_absolute_difference_as_percent_of_the_mean_size": 2.6, "mean_absolute_difference_in_changes_between_members_as_percent_of_their_mean_size": 2.6}}}, {"quantity": "the top electrode's effective screening length, in Å", "methods_and_checks": ["Each is a shorted, periodic stack at 0 K, relaxed in r²SCAN+rVV10 in VASP from one domain, with interfaces that the learned potential PET-MAD proposed. The other methods are single points on that structure. The electrodes are strained onto the film, by amounts and in cells that can differ between members. An alloy is one ordered arrangement. A stack with an electrode of pure Fe, Co or Ni has collinear spin, and any other has no spin, even if it's magnetic. A barrier is the distance from the Fermi level to the film's band edge, extrapolated to its outermost cations along the straight line of the electrostatic potential at its middle's atoms, whose slope is the field. In a polar (001) fluorite that line is fitted with a tail from each face, which falls to 31% a plane, so its field is the one that the middle would have without the faces' distortions. The effective screening length is ε₀ times the barrier's change on switching, over the displacement field's. A cubic electrode on a perovskite starts from one registry in both polarities, and otherwise each polarity has its own lowest interfaces. A change in their bonding can outweigh the imperfect screening, and reverse the sign. The barriers' changes on switching also miss our mark. Eight are a mean of 0.7 eV (130%) from measured ones, which is worse than guessing no change. SrRuO₃'s screening length on BaTiO₃ is 2.1 and 3.4 times two measured ones. An electrode twice as thick moved two stacks' changes by 0.05 eV (14 and 10%). Faces of nearly the same energy can have very different barriers, and the search can miss a lower one. Between HfO₂, Hf₀.₅Zr₀.₅O₂ and ZrO₂ on one electrode, beyond the usual shift between those films, 30% of the barriers differed by over 0.25 eV (14% of their mean), and the worst by 2.5 eV, which can reverse the change on switching. So such a difference may come from the face that was found, and not from the film or electrode."], "members": [{"member": "Mo(110)", "note": "Its cell has 79 Å², with an electrode strained by up to 3%. The film is reconstructed at both faces, which can move a barrier by several tenths of an eV. It has doubts on spin.", "r²SCAN+rVV10": 0.033}, {"member": "W(110)", "note": "Its cell has 79 Å², with an electrode strained by up to 2%. The film is reconstructed at both faces, which can move a barrier by several tenths of an eV. It has doubts on spin.", "r²SCAN+rVV10": -0.001}]}, {"quantity": "the built-in voltage, as the top's electron barrier less the bottom's at no displacement field, in V", "methods_and_checks": ["Each is a shorted, periodic stack at 0 K, relaxed in r²SCAN+rVV10 in VASP from one domain, with interfaces that the learned potential PET-MAD proposed. The other methods are single points on that structure. The electrodes are strained onto the film, by amounts and in cells that can differ between members. An alloy is one ordered arrangement. A stack with an electrode of pure Fe, Co or Ni has collinear spin, and any other has no spin, even if it's magnetic. A barrier is the distance from the Fermi level to the film's band edge, extrapolated to its outermost cations along the straight line of the electrostatic potential at its middle's atoms, whose slope is the field. In a polar (001) fluorite that line is fitted with a tail from each face, which falls to 31% a plane, so its field is the one that the middle would have without the faces' distortions. The four built-in voltages that we checked against measurements were a mean of 1.3 V (about 190%) off, and two had the wrong sign. Faces of nearly the same energy can have very different barriers, and the search can miss a lower one. Between HfO₂, Hf₀.₅Zr₀.₅O₂ and ZrO₂ on one electrode, beyond the usual shift between those films, 30% of the barriers differed by over 0.25 eV (14% of their mean), and the worst by 2.5 eV, which can reverse the change on switching. So such a difference may come from the face that was found, and not from the film or electrode."], "members": [{"member": "Mo(110)", "note": "Its cell has 79 Å², with an electrode strained by up to 3%. The film is reconstructed at both faces, which can move a barrier by several tenths of an eV. It has doubts on spin.", "r²SCAN+rVV10": 1.08, "PBEsol": 0.96, "LDA": 0.96, "RPBE": 0.98, "TASK": 1.22}, {"member": "W(110)", "note": "Its cell has 79 Å², with an electrode strained by up to 2%. The film is reconstructed at both faces, which can move a barrier by several tenths of an eV. It has doubts on spin.", "r²SCAN+rVV10": 0.38, "PBEsol": 0.35, "LDA": 0.36, "RPBE": 0.36, "TASK": 0.47}], "agreement": {"margin": 0.05, "all methods": {"on_each_member's_sign": {"agree": 2, "disagree": 0}, "on_each_pair's_order": {"agree": 1, "disagree": 0}}, "PBEsol against r²SCAN+rVV10": {"on_each_member's_sign": {"agree": 2, "disagree": 0}, "on_each_pair's_order": {"agree": 1, "disagree": 0}, "mean_difference": -0.075, "mean_absolute_difference_as_percent_of_the_mean_size": 10.3, "mean_absolute_difference_in_changes_between_members_as_percent_of_their_mean_size": 12.9}, "LDA against r²SCAN+rVV10": {"on_each_member's_sign": {"agree": 2, "disagree": 0}, "on_each_pair's_order": {"agree": 1, "disagree": 0}, "mean_difference": -0.07, "mean_absolute_difference_as_percent_of_the_mean_size": 9.6, "mean_absolute_difference_in_changes_between_members_as_percent_of_their_mean_size": 14.3}, "RPBE against r²SCAN+rVV10": {"on_each_member's_sign": {"agree": 2, "disagree": 0}, "on_each_pair's_order": {"agree": 1, "disagree": 0}, "mean_difference": -0.06, "mean_absolute_difference_as_percent_of_the_mean_size": 8.2, "mean_absolute_difference_in_changes_between_members_as_percent_of_their_mean_size": 11.4}, "TASK against r²SCAN+rVV10": {"on_each_member's_sign": {"agree": 2, "disagree": 0}, "on_each_pair's_order": {"agree": 1, "disagree": 0}, "mean_difference": 0.115, "mean_absolute_difference_as_percent_of_the_mean_size": 15.8, "mean_absolute_difference_in_changes_between_members_as_percent_of_their_mean_size": 7.1}}}, {"quantity": "the energy polarised upwards less downwards, in J/m²", "methods_and_checks": ["Each is a shorted, periodic stack at 0 K, relaxed in r²SCAN+rVV10 in VASP from one domain, with interfaces that the learned potential PET-MAD proposed. The other methods are single points on that structure. The electrodes are strained onto the film, by amounts and in cells that can differ between members. An alloy is one ordered arrangement. A stack with an electrode of pure Fe, Co or Ni has collinear spin, and any other has no spin, even if it's magnetic. These energies have no measured values to be checked against. Faces of nearly the same energy can have very different barriers, and the search can miss a lower one. Between HfO₂, Hf₀.₅Zr₀.₅O₂ and ZrO₂ on one electrode, beyond the usual shift between those films, 30% of the barriers differed by over 0.25 eV (14% of their mean), and the worst by 2.5 eV, which can reverse the change on switching. So such a difference may come from the face that was found, and not from the film or electrode."], "members": [{"member": "Mo(110)", "note": "Its cell has 79 Å², with an electrode strained by up to 3%. The film is reconstructed at both faces, which can move a barrier by several tenths of an eV. It has doubts on spin.", "r²SCAN+rVV10": -1.09, "PBEsol": -1.0, "LDA": -1.05, "RPBE": -0.89}, {"member": "W(110)", "note": "Its cell has 79 Å², with an electrode strained by up to 2%. The film is reconstructed at both faces, which can move a barrier by several tenths of an eV. It has doubts on spin.", "r²SCAN+rVV10": -1.12, "PBEsol": -1.08, "LDA": -1.16, "RPBE": -0.82}], "agreement": {"margin": 0.03, "all methods": {"on_each_member's_sign": {"agree": 2, "disagree": 0}, "on_each_pair's_order": {"agree": 0, "disagree": 1}}, "PBEsol against r²SCAN+rVV10": {"on_each_member's_sign": {"agree": 2, "disagree": 0}, "on_each_pair's_order": {"agree": 0, "disagree": 0, "too_close_to_tell": 1}, "mean_difference": 0.065, "mean_absolute_difference_as_percent_of_the_mean_size": 5.9, "mean_absolute_difference_in_changes_between_members_as_percent_of_their_mean_size": 166.7}, "LDA against r²SCAN+rVV10": {"on_each_member's_sign": {"agree": 2, "disagree": 0}, "on_each_pair's_order": {"agree": 0, "disagree": 0, "too_close_to_tell": 1}, "mean_difference": 0.0, "mean_absolute_difference_as_percent_of_the_mean_size": 3.6, "mean_absolute_difference_in_changes_between_members_as_percent_of_their_mean_size": 266.7}, "RPBE against r²SCAN+rVV10": {"on_each_member's_sign": {"agree": 2, "disagree": 0}, "on_each_pair's_order": {"agree": 0, "disagree": 0, "too_close_to_tell": 1}, "mean_difference": 0.25, "mean_absolute_difference_as_percent_of_the_mean_size": 22.6, "mean_absolute_difference_in_changes_between_members_as_percent_of_their_mean_size": 333.3}}}]}